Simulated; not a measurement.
{"formula": "Sc6IrBi2", "space_group": "P-62m", "property": "Bader charges", "method": {"name": "r²SCAN, with Bader's analysis of the density", "program": "our DFT code", "known_error": "In our tests on over 100 crystals, our DFT code's and VASP's mean charges of an element differed by 0.01 e in the median, and by about 0.3 e at most, in perchlorates, where our DFT code's match a calculation with all the electrons."}, "notes": ["A Bader charge is not an oxidation state: in a salt it's usually smaller, and in an alloy it also counts how the atoms share the space.", "Our own script averages the atoms' charges, and gives any maximum of the density on a bond between two like atoms of a non-metal or metalloid to those atoms.", "Electrons between the atoms, as in an electride, count as an atom's unless the density has a maximum there.", "The values leave out spin–orbit coupling."], "caution": "The crystal's structure or ground state is in some doubt; see the notes after the results.", "structure": {"cell": {"a": 7.794, "c": 3.987}, "sites": [["Sc", "3f", 0.385, 0, 0], ["Sc", "3g", 0.7654, 0, 0.5], ["Ir", "1a", 0, 0, 0], ["Bi", "2d", "1/3", "2/3", 0.5]], "relaxed_in": "r²SCAN", "starting_structure": "a calculated one from the Alexandria database"}, "values": {"mean_charges_e": {"Sc": 1.35, "Ir": -3.88, "Bi": -2.11}, "mean_basin_volumes_Å3": {"Sc": 13.9, "Ir": 41.9, "Bi": 42.2}}, "ground_state": {"method": "r²SCAN", "program": "our DFT code", "energy_above_hull_meV_per_atom": 1, "magnetic_order": "ferromagnetic"}, "notes_on_the_results": {"notes": ["The remaining notes are on the crystal's structure and ground state.", "DFT often gives a metal weak moments that the real one lacks, so this one's may not be real."]}, "run_times": {"this_property": ["Our DFT code, r²SCAN single point with Bader charges (9 atoms, 624 k-points, spin-polarised): 47 s on 16 vCPUs (AMD EPYC)."]}}